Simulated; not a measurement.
{"formula": "LaMgSn", "space_group": "Pnma", "property": "magnetic ground state among collinear orders", "method": {"name": "r²SCAN", "program": "dft", "known_error": "On metals with no moment on V to Ni or in an f shell in our tests, it told rightly whether a magnet has a net moment or is an antiferromagnet in 4 of 7, gave moments to 7 of 18 that have no magnetic order, and made weak magnets' moments several times too large. Its competing phases and elements may have used any of our builds. Put on one zero, their energies agreed within 0.13 meV per atom in nine of ten, but about one magnetic run in fifty ended in another state."}, "notes": ["The moments are spins alone, and a site's is that within a sphere whose radius is about 0.4 of its atom's shortest bond.", "The values with spin–orbit coupling rest on a further run, with no atom moved and the spins started along c. All the others leave it out.", "r²SCAN can give a metal moments that are too large, or that the real one lacks, and can choose the wrong order."], "caution": "Some of these results are doubtful; see the notes after them.", "values": {"magnetic_order": "ferromagnetic", "kind_of_order_is_decided_in_this_method": true, "net_moment_μB_per_formula_unit": 0.77, "magnetisation_T": 0.1, "site_moments_μB": {"La": 0.29, "Mg": 0.04, "Sn": -0.04}, "spin_polarisation_at_fermi_level_percent": -29, "with_spin_orbit": {"sizes_of_spin_moments_μB": {"La": 0.28}, "net_spin_moment_μB_per_formula_unit": 0.76}, "without_it_on_the_same_k_points": {"sizes_of_spin_moments_μB": {"La": 0.28}, "net_spin_moment_μB_per_formula_unit": 0.76}, "list_of_orders": [{"order": "parallel spins", "energy_meV_per_magnetic_atom": 0}, {"order": "spins opposed in half of the La–La pairs at 4.19 Å and 1/3 at 6.33 Å", "energy_meV_per_magnetic_atom": 13.7}, {"order": "spins opposed in half of the La–La pairs at 4.19 Å and 2/3 at 6.33 Å", "energy_meV_per_magnetic_atom": 17.7}, {"order": "spins opposed in all of the La–La pairs at 4.19 Å and 2/3 at 6.33 Å (0.2 μB on La)", "energy_meV_per_magnetic_atom": 21}]}, "structure": {"cell": {"a": 7.966, "b": 4.683, "c": 9.13}, "sites": [["La", "4c", 0.0167, 0.25, 0.1781], ["Mg", "4c", 0.154, 0.25, 0.5659], ["Sn", "4c", 0.2791, 0.25, 0.8848]], "relaxed_in": "r²SCAN", "starting_structure": "a calculated one from the Alexandria database"}, "ground_state": {"method": "r²SCAN", "program": "dft", "energy_above_hull_meV_per_atom": 7}, "notes_on_the_results": {"notes": ["By their coarse meshes of k-points, the list's energies can be several meV off.", "The polarisation is averaged over about 0.1 eV, and is negative since it favours the minority spin.", "The crystal lies 7 meV per atom above another structure of this formula, one built by analogy with a form of PrMgSn, in space group I4/mmm.", "This is the lowest state found from 11 collinear starts. The list's distances and energies, per La, are from rougher runs with fewer k-points, on the structure relaxed from parallel spins. With the two compared states relaxed and with the full k-points, the best other state of short period (spins opposed in half of the pairs at 4.19 Å and 2/3 at 6.33 Å) lies 17.1 meV per La higher. An order that turns over less often, as with two layers up and two down, or unevenly, as with one spin in four, lies closer to parallel spins, at +11.0 meV per La with the full k-points, but isn't counted as the best other state. The list leaves out the state without moments, which lies at +38."]}}